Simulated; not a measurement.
{"formula": "Fe2(HPO3)3", "space_group": "P6_3/m", "property": "vacancy", "of": {"defect": "O vacancy", "site": ["O", "12i", 0.1632, 0.7308, 0.5779], "charge": 0}, "method": {"name": "r²SCAN+U (U = 2.5 eV on Fe) supercell, relaxed in a fixed cell", "program": "dft", "known_error": ""}, "notes": ["It is in an antiferromagnetic supercell of 102 atoms that repeats every 10.9 Å.", "With a U, the energy of elemental O has a shift that is fitted to measured formation enthalpies.", "In the compound the chemical potential of O is at most its element's, and wherever it is lower, the vacancy costs less by as much.", "Only the neutral defect was calculated, though in a crystal with a gap a charged one may cost less.", "An element's sites are numbered in the order in which the structure lists them.", "The remaining notes are on the crystal's structure and ground state.", "In our tests on oxides, the gap in r²SCAN with a U missed measured ones by 0.5 eV on average, and was about as often too wide as too narrow.", "r²SCAN+U can choose the wrong magnetic order, or give one to a crystal that really has none."], "caution": "Some of these results are doubtful; see the notes after them.", "structure": {"cell": {"a": 8.055, "c": 7.4}, "sites": [["Fe", "4f", "1/3", "2/3", 0.0483], ["H", "6h", 0.0244, 0.1824, 0.25], ["P", "6h", 0.3554, 0.0465, 0.25], ["O", "6h", 0.1282, 0.5139, 0.25], ["O", "12i", 0.1632, 0.7308, 0.5779]], "relaxed_in": "r²SCAN+U (U = 2.5 eV on Fe)", "starting_structure": "a measured one from the Crystallography Open Database"}, "values": {"formation_energy_with_its_atom_put_in_its_element_eV": 3.9, "element_as": "O₂'s fitted energy", "change_of_net_moment_muB": 0.0}, "ground_state": {"method": "r²SCAN+U", "program": "dft", "energy_above_hull_meV_per_atom": 65, "magnetic_order": "antiferromagnetic"}, "notes_on_the_results": {"notes": ["Those differ slightly, which adds to the error of any difference between the runs, and can by itself fail a check.", "Of the sites that DFT relaxed, the cheapest is O2.", "Relaxing moves the nearest atom, P, by 1.28 Å outwards. The distances that shorten by 0.4 Å or more, to under 3.6 Å, are 1 O–P from 3.29 to 1.63 Å, 1 P–P from 4.58 to 3.13 Å, 1 Fe–O from 3.92 to 3.50 Å, 1 O–O from 2.89 to 2.48 Å, 1 O–P from 3.81 to 3.26 Å, 1 O–O from 3.26 to 2.58 Å and 7 more, which may include new bonds.", "The crystal's gap in r²SCAN+U is 3.07 eV, and the vacancy leaves 2.0 electrons in it, about 0.6 eV above the valence band, and 2.0 electrons in it, about 1.8 eV above the valence band. Its empty levels lie down to about 0.1 eV under the conduction band, and further filled levels lie up to about 0.3 eV above the valence band.", "Taken as a simple anion's, the vacancy frees two electrons. A U can hold them on single atoms, so relaxations were started with them on chosen atoms, and with none chosen. In the lowest, they go mainly to 1 Fe at 1.9 Å and 1 Fe at 4.6 Å from the empty site. The moment within those atoms' spheres is 3.4 μB, against 4.0 in the crystal. Of the three starts, two ended in that state. The start on 1 Fe at 3.7 Å and 1 Fe at 3.9 Å didn't finish, and might be lower. Other placements may be lower.", "A learned potential (PET-OMat) gave DFT its first guess. It also pushed the atoms around this vacancy to look for other minima, and the lowest that it reached in that way led DFT to the form that counts. Such a search can miss a still lower one. Also relaxed: O2 from its first guess, 0.56 eV higher (its largest move is H's 0.79 Å, its shortest new contact is Fe–P at 2.63 Å and its highest filled level lies about 1.3 eV above the valence band). A further site was relaxed only with that potential, which can't rule out O1."]}, "run_times": {"this_property": ["The learned potential PET-OMat, relaxations of a supercell with a vacancy (101 atoms, 2 defect positions): 5.0 min on 16 vCPUs (AMD EPYC).", "r²SCAN+U relaxation in a fixed cell (101 atoms, 9 k-points, spin-polarised, 12 steps): 40 min on 16 vCPUs (AMD EPYC).", "r²SCAN+U relaxation in a fixed cell, with its SCF unconverged (101 atoms, 9 k-points, spin-polarised): 14 min on 16 vCPUs (AMD EPYC).", "r²SCAN+U relaxation in a fixed cell, 5 runs (9 k-points, spin-polarised): from 89 s (101 atoms, 6 steps) to 6.0 min (101 atoms, 7 steps) on 16 vCPUs, summing to 13 min.", "r²SCAN+U single point, 3 runs (spin-polarised): from 8 s (34 atoms, 3×3×3 k-mesh) to 1.8 min (101 atoms, 3×3×3 k-mesh) on 16 vCPUs, summing to 2.2 min.", "Together these used 20 vCPU-hours.", "Its runs, timed or not, include those on the perfect crystal, but not any shared ones behind its element's energy."]}}